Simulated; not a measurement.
{"formula": "Ca4HoO(BO3)3", "space_group": "Cm", "property": "lattice thermal conductivity", "of": {"temperature_K": 300}, "method": {"name": "the phonons' Boltzmann equation with three-phonon, four-phonon and isotope scattering, and wave-like tunnelling between branches, on forces from r²SCAN", "program": "Our DFT code, and phono3py 4.13, with our own scripts for the force constants, the four-phonon rates and the isotopes' scattering", "known_error": "In our test of r²SCAN near 300 K on 7 crystals with such strongly damped phonons, it was typically a factor of 1.4 from the measured value, and mostly too low. Our first tests had four-phonon rates from the quartic constants alone. With this record's method, on r²SCAN's or r²SCAN+rVV10's forces from our DFT code, 68 crystals' conductivities near 300 K lay a median of 12% above their measured values, and missed them by a factor of 1.3 on average. Most of those have no molecular ion."}, "notes": ["The crystal is taken as perfectly ordered, and any mixing of its elements on one kind of site, as in a solid solution, would usually lower the conductivity, and greatly if their masses differ widely.", "The conductivity is a mean over directions, for the perfect lattice as it is at 0 K, whether or not that survives to this temperature.", "The force constants were fitted to the forces in 142 randomly displaced supercells, with Born charges found by perturbation theory in our DFT code with r²SCAN.", "The strongest bonds set the cubic forces' share, which says little of a loosely held atom.", "The carriers' medians are weighted by the heat that each mode carries, and that of the free path needn't be the product of the other two. These medians follow whichever modes still carry the heat, so more scattering can raise them.", "Branches are counted from the lowest at each wavevector.", "The phonons' mesh has 390 wavevectors, and a listed mode's share of the heat is that of all its equivalent wavevectors together. The modes nearest Γ also stand for the longer waves that the mesh misses, so their shares, and those of the lowest frequencies, depend on the mesh. The four-phonon rates are sampled at random, so the lifetime and share of a mode that is scattered mostly that way can be far off.", "Tunnelling between branches is in the conductivity, and is left out of the shares of the heat and of the medians.", "The 4f levels of Ho, which scatter phonons and hold heat in a real crystal, are left out.", "An element's sites are numbered in the order in which the structure lists them.", "Wavevectors q are in the reciprocal axes of the conventional cell.", "Our tests of these vibrations against measurement had no crystal with a partly filled 4f shell in the core.", "The remaining notes are on the crystal's structure and ground state.", "Ho is calculated as trivalent, with its 4f electrons held in the core, so their moment and levels are left out. Its PAW file is pslibrary's, regenerated with an added f projector that was set by agreement with VASP.", "The gap in r²SCAN is usually too narrow, but the 4f levels that are left out, above all Pr's and Tb's, can really lie inside a wide gap, and make the real one narrower still."], "caution": "Some of these results are doubtful; see the notes after them.", "structure": {"cell": {"a": 8.05, "b": 15.956, "c": 3.514, "beta": 101.18}, "sites": [["Ca", "4b", 0, 0.1119, 0], ["Ca", "4b", 0.1198, 0.317, 0.324], ["Ho", "2a", 0.3619, 0, 0.6757], ["B", "2a", 0.7306, 0, 0.3717], ["B", "4b", 0.3078, 0.1936, 0.7534], ["O", "2a", 0.1912, 0, 0.0971], ["O", "2a", 0.556, 0, 0.2751], ["O", "4b", 0.1487, 0.1731, 0.5569], ["O", "4b", 0.3172, 0.4253, 0.42], ["O", "4b", 0.331, 0.2679, 0.9529], ["O", "4b", 0.4432, 0.14, 0.7471]], "relaxed_in": "r²SCAN", "starting_structure": "a calculated one from the Open Quantum Materials Database"}, "values": {"conductivity_W_per_m_K": 1.8, "conductivity_by_axis_W_per_m_K": {"a": 1.6, "b": 1.6, "c": 2.3}, "isotopically_pure_conductivity_W_per_m_K": 1.9, "conductivity_in_100_nm_grains_W_per_m_K": 1.6, "conductivity_by_axis_within_one_100_nm_grain_W_per_m_K": {"a": 1.4, "b": 1.4, "c": 2.1}, "frequency_below_which_heat_is_carried_in_100_nm_grains_cm-1": {"50%": 91, "90%": 282}, "percent_of_heat_by_the_lowest_three_branches_in_100_nm_grains": 46, "lattice_thermal_diffusivity_mm2_per_s": 0.78, "isochoric_heat_capacity_MJ_per_m3_K": 2.32, "heat_carriers": {"median_free_path_nm": null, "median_speed_km_per_s": 2.6, "median_lifetime_ps": null, "percent_of_heat_capacity_that_carries_half_the_heat": null}, "frequency_below_which_heat_is_carried_cm-1": {"50%": 74, "90%": 262}, "percent_of_heat_by_frequency_cm-1": {"0 to 50": 35, "50 to 100": 25, "100 to 150": 12, "150 to 200": 11, "200 to 250": 6, "250 to 300": 3, "300 to 350": 2, "350 to 400": 2, "over 400": 4}, "percent_of_heat_by_branch": {"1": 15, "2": 26, "3": 10, "4": 8, "5": 4, "6": 3, "7 to 54": 33}, "modes_that_carry_the_most_heat": [{"branch": 2, "at": "q = (0, 1/3, 1/13)", "equivalent_wavevectors": 4, "frequency_cm-1": 37, "speed_km_per_s": 3.5, "lifetime_ps": null, "percent_of_heat": null}, {"branch": 3, "at": "q = (0, 1/3, 0)", "equivalent_wavevectors": 2, "frequency_cm-1": 46, "speed_km_per_s": 6.2, "lifetime_ps": null, "percent_of_heat": null}, {"branch": 2, "at": "q = (0, 0, 1/13)", "equivalent_wavevectors": 2, "frequency_cm-1": 27, "speed_km_per_s": 3.6, "lifetime_ps": null, "percent_of_heat": null}, {"branch": 1, "at": "q = (0, 1/3, 0)", "equivalent_wavevectors": 2, "frequency_cm-1": 18, "speed_km_per_s": 2.6, "lifetime_ps": null, "percent_of_heat": null}, {"branch": 2, "at": "q = (1/5, 1/3, −1/13)", "equivalent_wavevectors": 4, "frequency_cm-1": 45, "speed_km_per_s": 3.4, "lifetime_ps": null, "percent_of_heat": null}, {"branch": 2, "at": "q = (0, 1/3, 0)", "equivalent_wavevectors": 2, "frequency_cm-1": 28, "speed_km_per_s": 3.9, "lifetime_ps": null, "percent_of_heat": null}, {"branch": 1, "at": "q = (0, 0, 1/13)", "equivalent_wavevectors": 2, "frequency_cm-1": 21, "speed_km_per_s": 2.9, "lifetime_ps": null, "percent_of_heat": null}, {"branch": 2, "at": "q = (1/5, 0, −1/13)", "equivalent_wavevectors": 2, "frequency_cm-1": 34, "speed_km_per_s": 3.4, "lifetime_ps": null, "percent_of_heat": null}], "heat_capacity_weighted_anharmonic_linewidth_percent_of_frequency": 4.2, "cubic_forces_at_classical_thermal_displacements_percent_of_harmonic": 14, "four_phonon_percent_of_heat_carrying_phonons_scattering": 23, "tunnelling_percent_of_conductivity": 30}, "ground_state": {"method": "r²SCAN", "program": "our DFT code", "energy_above_hull_meV_per_atom": 5, "magnetic_order_without_4f_moments": "none"}, "notes_on_the_results": {"notes": ["The isotopes' scattering is by Tamura's formula, with each atom's density of modes from our own sum over 18,518 wavevectors, in place of phono3py's widths.", "The four-phonon rates are our own sum of the golden rule. Beside the quartic constants, their amplitude has the cubic ones in second order, which cancel much of the quartic term where stiff bonds swing.", "Resonances, which the three-phonon rates already count, are subtracted from the four-phonon ones, and a rate that then falls below zero is set to zero.", "The conductivity along b may not be converged, since the mesh of phonons has no more wavevectors along b than the coarser one that checks it.", "In a piezoelectric crystal single modes' lifetimes are sensitive to the dynamical quadrupoles, which are left out. So the listed modes have no lifetimes or shares of the heat, and only the speed is given for the carriers.", "The conductivity would be 28% higher without four-phonon scattering, and 1% lower in the relaxation-time approximation.", "Our own correction for the longest sound waves, which phono3py's mesh samples poorly, gives 10% of the conductivity.", "The grains' walls are taken to scatter every phonon. The conductivity in grains includes 0.54 W/(m K) of tunnelling, which was calculated again with the walls' scattering added to the modes' widths. The values by axis within one grain include tunnelling.", "Tunnelling isn't calculated again for the mean values without four-phonon scattering and with one isotope of each element, but is held at 0.54 W/(m K).", "By the fitted force constants, the lowest optical mode at Γ is 62 cm⁻¹, with 46% of its kinetic energy on O (16% on O3 and 12% on O5), 32% on Ca (21% on Ca2 and 10% on Ca1) and 22% on Ho; and the lowest mode of the waves that double the cell, at q = (1/2, 1/2, 0), is 48 cm⁻¹, with 44% of its kinetic energy on Ho, 36% on O (11% on O5 and 10% on O2) and 18% on Ca (12% on Ca2). A mode can be low because its atoms are heavy, so these shares needn't show which atom is held most loosely.", "At 300 K its phonons are strongly damped. Heat then also shifts their frequencies, which is left out, and can change the value by a third or more.", "A separate calculation of its harmonic spectrum, by frozen waves, found no imaginary mode at its own wavevectors."]}, "run_times": {"this_property": ["Drawing of randomly displaced supercells: 2 s on 4 vCPUs (AMD EPYC).", "Our DFT code, r²SCAN single point, 110 runs: from 7 s (54 atoms, 2×2×2 k-mesh) to 30 s (90 atoms, 6 k-points) on 16 vCPUs, summing to 21 min.", "Our DFT code, r²SCAN single point, 36 runs: from 15 s (54 atoms, 4 k-points) to 28 s (72 atoms, 4 k-points) on 4 vCPUs (AMD EPYC), summing to 14 min.", "Our DFT code, r²SCAN DFPT permittivity and Born charges with their ground state (18 atoms, 48 k-points): 74 s on 16 vCPUs (AMD EPYC).", "phono3py and our own script, phonon Boltzmann transport with three-phonon scattering and randomly sampled four-phonon processes, after a fit of force constants to given forces (18 atoms, 390 three-phonon q-points): 21 min on 16 vCPUs (AMD EPYC).", "Together these used 13 vCPU-hours."]}}